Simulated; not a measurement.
{"formula": "Y2(CO3)3", "space_group": "I2_13", "property": "point defect", "of": {"defect": "interstitial H"}, "method": {"name": "HSE06 supercell at one k-point, with the atoms held where r²SCAN left them after a search in PBEsol, and corrected for its size", "program": "VASP 6.6.1, with our DFT code for the band gap and the permittivities, and pydefect 0.10.1 for the correction", "known_error": "Hydrogen's levels were 0.09 eV from measured ones on average in eight semiconductors, though in wide gaps it came out deep where a shallow state is also seen."}, "notes": ["Charges from +1 to −1 were calculated, in a supercell of 112 atoms whose images lie 12.9 Å apart. There, at one mean-value k-point, away from Γ, VASP relaxed eleven defect structures with PBEsol, and then, with r²SCAN, the best at each charge that the defect held. A relaxation stops, often at its first step in the second functional, once it is predicted to gain under 4 meV more in the first or 8 meV in the second, and that gain is counted. One that runs out of steps may have up to 50 meV left. The size correction (after Kumagai and Oba) uses a static permittivity of 7.4.", "Only its likeliest places were calculated, so a lower one may have been missed. Only the nearest neighbours are listed, so longer bonds may be left out.", "The remaining notes are on the crystal's structure and ground state.", "The gap in r²SCAN is typically 20 to 30% too narrow, by our tests."], "caution": "Some of these results are doubtful; see the notes after them.", "structure": {"cell": {"a": 9.12}, "sites": [["Y", "8a", 0.0281, 0.0281, 0.0281], ["C", "12b", 0.3371, 0, 0.25], ["O", "12b", 0.4778, 0, 0.25], ["O", "24c", 0.0032, 0.3723, 0.2694]], "relaxed_in": "r²SCAN", "starting_structure": "a guess, made by putting other elements into another crystal's structure, and relaxing or resizing it with learned potentials"}, "values": {"host_band_gap_eV": 7.73, "stable_charges": [1, -1], "transition_levels": [{"charges": "+1/-1", "above_valence_band_eV": 4.17, "below_conduction_band_eV": 3.56}]}, "ground_state": {"method": "r²SCAN", "program": "our DFT code", "energy_above_hull_meV_per_atom": 0, "magnetic_order": "none"}, "notes_on_the_results": {"notes": ["VASP then ran HSE06 on three of the defect's structures and on the perfect cell, with the atoms held. Those are the states that were stable in r²SCAN or might become so, and the hybrid hasn't tested any other charge. The valence-band top is the perfect cell's highest level, moved by r²SCAN's step from its k-point to the true top, and the gap of 7.7 eV is HSE06's by our DFT code.", "As the Fermi level rises through the gap, the defect's charge goes from +1 to −1. (+1/−1) lies 4.17 eV above the valence-band top and 3.56 eV below the conduction-band bottom. It takes more than one electron at once (negative U), and there the charge 0 lies 1.20 eV higher.", "Counting from the valence-band top, the study from r²SCAN's energies, in the same gap, has (+1/−1) at 4.05 eV.", "At a charge of +1, it has 1 O at 1.01 Å. At a charge of −1, it has 1 C at 1.12 Å.", "HSE06 often makes so wide a gap too narrow, by a few tenths of an eV or, in the widest, by over 2 eV, so levels may lie further from one edge or both than is given, and one just inside the true gap may be missed."]}, "run_times": {"this_property": ["Our DFT code, r²SCAN single point (28 atoms, 3×3×3 k-mesh): 11 s on 4 vCPUs (AMD EPYC).", "Our DFT code, HSE06 single point with band energies (28 atoms, 3×3×3 k-mesh, bands at 3 k-points): 75 s on 16 vCPUs (AMD EPYC).", "Our DFT code, r²SCAN single point with band energies (28 atoms, 4×4×4 k-mesh, bands at 4 k-points): 17 s on 4 vCPUs (AMD EPYC).", "Our DFT code, r²SCAN DFPT Γ-point phonons, permittivity and Born charges with their ground state (28 atoms, 3×3×3 k-mesh, further k-points of its own for the field's response): 43 s on 16 vCPUs (AMD EPYC).", "pydefect, finite-size charge corrections, 15 runs: 2 to 3 s each on 4 vCPUs, summing to 33 s.", "Its runs, timed or not, include those on the perfect crystal, and the semilocal search for the defect's structures."]}}